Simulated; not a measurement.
{"material": "Sc3RhC4", "space_group": "C2/m (12)", "method": "Plane-wave PAW DFT in our DFT code, on a perfect, fully ordered crystal, which may really be disordered, or stable only at another pressure or temperature. The main method, r²SCAN, relaxed it at 0 K within its space group, and searched its primitive cell for a lower electronic or magnetic state. Its Fermi surface is in r²SCAN, PBEsol, LAK (the meta-GGA of Lebeda, Aschebrock and Kümmel), HSE06 and r²SCAN with spin–orbit coupling, all from that structure and any moments, with no further search. Spin–orbit coupling is left out unless it's named. The interpolated bands were cut into sheets at a row of energies, for a thermal mean at 295 K, and Chambers's formula was summed over the electrons' semiclassical orbits on them, without magnetic breakdown. Except in any section on phonons, the scattering isn't calculated. Every state is assumed to have either the same mean free path λ or the same relaxation time, whose size then cancels from the weak-field Hall coefficient. In r²SCAN, PBEsol, LAK, HSE06 and r²SCAN with spin–orbit coupling the sheets are the program's coarser ones, since the run with the usual ones failed. The Hall tensors for assumed scattering in r²SCAN, PBEsol, LAK, HSE06 and r²SCAN with spin–orbit coupling, at 295 K, and any bands' parts of them, come instead from further runs, in which our own code summed the weak-field limit of Chambers's formula over the sheets' triangles, with no orbits. Those sheets were cut at the usual accuracy, though in PBEsol and LAK without the program's optional refinement.", "definitions": "The Hall tensor R is that of E = (R B) × J, and is negative for electrons. Its mean is a third of its trace. The Hall density is 1/|eR|, from that mean, and counts the carriers only for a single round pocket. ρλ is the resistivity times an equal path, and its mean is that of the mean conductivity. The Hall mobility is the size of the mean R over the mean resistivity, so in an anisotropic metal it mixes directions. It's left out where the anisotropy is extreme, or puts it above the mobility for every choice of axes. The ballistic conductance is per area of the named plane. x lies along a, y in the plane of a and b, and z at right angles to both.", "tests": "Our tests, as shares of a Hall tensor's largest component (or of 0.5e-10 m³/C, if that is more), for assumed scattering: in the main method, finer meshes and sheets moved about 4,000 metals' tensors at 0 K by a median 0.3%, about one in 100 by over 10%, and the worst by 56%. Our own sum over the triangles stands in for the orbits where the usual sheets failed, where ρλ differs over tenfold between directions, or where the tensors at 0 and 295 K lie very far apart. In PBEsol, VASP with BoltzTraP2 repeated 131 cells of up to 8 atoms within a median 2.5% for equal paths and 5% for equal times, though a tenth were over about 20% off, and the worst 73%. The finer settings moved the mean transverse magnetoresistance at 100 T nm by a median 0.3% of itself and up to 20%, where it's over 0.001%. HSE06's k-mesh is twice as coarse as the others', and neither it nor the phonons' meshes were tested.", "lab_check": "Our Hall coefficients missed their lab check, which was fixed beforehand for equal paths. In 15 nonmagnetic compounds at room temperature, two of them silicides and none an aluminide, the main method's differed from the measured ones by a median 59%, with one sign wrong, and 5 of 14 elements' signs were wrong too. For equal times the compounds' differed by 57%, with no sign wrong. With the phonons' own scattering they differed by 39%, with no sign wrong, in the 14 that gave a value. Most of the measurements are of films or were read off figures, and three doubtful ones were left out. Other studies of three of our worst misses, which we looked for only afterwards, differ from those used by up to tenfold and lie nearer to ours, so these figures may overstate our errors up to twofold.", "doubts": ["Some of these results are doubtful; see the notes after them."], "with_the_phonons'_scattering": "Its phonons weren't calculated, so its stability is unchecked too.", "Hall_coefficient_at_295_K_for_assumed_scattering_1e-10_m3_C": {"r²SCAN": {"equal_mean_free_paths": {"xx": 19.5, "xz": -5.37, "yy": 9.26, "zx": -5.48, "zz": 7.95, "mean": 12.3}, "equal_relaxation_times": {"xx": 17.6, "xz": 0.303, "yy": 7.96, "zx": -0.854, "zz": 12.0, "mean": 12.5}}, "PBEsol": {"equal_mean_free_paths": {"xx": 10.4, "xz": 1.11, "yy": 8.18, "zx": 0.55, "zz": 4.83, "mean": 7.79}, "equal_relaxation_times": {"xx": 15.7, "xz": 4.53, "yy": 7.13, "zx": 3.1, "zz": 13.3, "mean": 12.0}}, "LAK": {"equal_mean_free_paths": {"xx": 19.6, "xz": -7.34, "yy": 8.28, "zx": -6.79, "zz": 5.75, "mean": 11.2}, "equal_relaxation_times": {"xx": 17.4, "xz": -0.829, "yy": 7.63, "zx": -1.79, "zz": 10.0, "mean": 11.7}}, "HSE06": {"equal_mean_free_paths": {"xx": 22.7, "xz": -11.5, "yy": 7.74, "zx": -7.44, "zz": 0.668, "mean": 10.4}, "equal_relaxation_times": {"xx": 23.8, "xz": 1.41, "yy": 8.11, "zx": 1.14, "zz": 12.0, "mean": 14.6}}, "r²SCAN with spin–orbit coupling": {"equal_mean_free_paths": {"xx": 19.0, "xz": -5.23, "yy": 9.21, "zx": -5.28, "zz": 8.03, "mean": 12.1}, "equal_relaxation_times": {"xx": 17.9, "xz": 0.307, "yy": 8.06, "zx": -0.85, "zz": 12.4, "mean": 12.8}}}, "its_mean_for_equal_paths": {"sign": "All 5 methods with a value have it positive, though they share that assumption.", "range_across_methods_1e-10_m3_C": 4.51, "as_percent_of_their_mean_size": 42.0}, "from_that_mean": {"r²SCAN": {"sign": "as of holes", "Hall_density_1e22_per_cm3": 0.509, "Hall_density_per_atom": 0.059, "Hall_mobility_for_each_nm_of_path_cm2_V_s": 3.01}, "PBEsol": {"sign": "as of holes", "Hall_density_1e22_per_cm3": 0.801, "Hall_density_per_atom": 0.0928, "Hall_mobility_for_each_nm_of_path_cm2_V_s": 2.04}, "LAK": {"sign": "as of holes", "Hall_density_1e22_per_cm3": 0.558, "Hall_density_per_atom": 0.0646, "Hall_mobility_for_each_nm_of_path_cm2_V_s": 2.75}, "HSE06": {"sign": "as of holes", "Hall_density_1e22_per_cm3": 0.603, "Hall_density_per_atom": 0.0698, "Hall_mobility_for_each_nm_of_path_cm2_V_s": 2.37}, "r²SCAN with spin–orbit coupling": {"sign": "as of holes", "Hall_density_1e22_per_cm3": 0.517, "Hall_density_per_atom": 0.0599, "Hall_mobility_for_each_nm_of_path_cm2_V_s": 2.92}}, "by_band_in_r²SCAN_for_equal_paths": {"about": "The bands near the Fermi level, upwards in energy, but for those with next to no part. Two that a screw axis sticks together on a face of the zone count as one.", "bands": [{"percent_of_the_conductivity": 2.4, "part_of_the_mean_Hall_coefficient_1e-10_m3_C": 2.27}, {"percent_of_the_conductivity": 57.6, "part_of_the_mean_Hall_coefficient_1e-10_m3_C": 22.3}, {"percent_of_the_conductivity": 40.0, "part_of_the_mean_Hall_coefficient_1e-10_m3_C": -12.3}, {"percent_of_the_conductivity": 0.0, "part_of_the_mean_Hall_coefficient_1e-10_m3_C": -0.007}]}, "magnetoresistance": {"about": "The rise of the resistivity in a field, in % and to no finer than 0.001, for equal paths. It depends only on the field times the path. A mean is over fields and currents along x, y and z. These values have no lab check.", "transverse_mean": {"r²SCAN": {"100 T nm": 3.8, "1000 T nm": 74.0}, "PBEsol": {"100 T nm": 4.0, "1000 T nm": 81.0}, "LAK": {"100 T nm": 3.6, "1000 T nm": 70.0}, "HSE06": {"100 T nm": 3.2, "1000 T nm": 67.0}, "r²SCAN with spin–orbit coupling": {"100 T nm": 3.6, "1000 T nm": 73.0}}, "longitudinal_mean": {"r²SCAN": {"100 T nm": 1.5, "1000 T nm": 19.0}, "PBEsol": {"100 T nm": 1.5, "1000 T nm": 19.0}, "LAK": {"100 T nm": 1.3, "1000 T nm": 18.0}, "HSE06": {"100 T nm": 1.1, "1000 T nm": 18.0}, "r²SCAN with spin–orbit coupling": {"100 T nm": 1.4, "1000 T nm": 18.0}}, "in_r²SCAN_at_100_T_nm": {"field along x": {"current along x": 0.97, "current along y": 3.0, "current along z": 3.3}, "field along y": {"current along x": 3.9, "current along y": 2.0, "current along z": 5.2}, "field along z": {"current along x": 4.3, "current along y": 2.9, "current along z": 1.4}}}, "Fermi_surface": {"r²SCAN": {"rho_lambda_1e-16_ohm_m2": {"xx": 29.7, "xz": 2.86, "yy": 90.1, "zx": 2.86, "zz": 35.2, "mean": 40.7}, "mean_speed_1e5_m_s": 3.5, "ballistic_conductance_1e15_S_m2": {"(001)": 0.198, "(100)": 0.214, "(010)": 0.108, "(110)": 0.203, "(101)": 0.2, "(011)": 0.188, "(111)": 0.196}}, "PBEsol": {"rho_lambda_1e-16_ohm_m2": {"xx": 28.7, "xz": 2.62, "yy": 79.6, "zx": 2.62, "zz": 32.5, "mean": 38.1}, "mean_speed_1e5_m_s": 3.18, "ballistic_conductance_1e15_S_m2": {"(001)": 0.215, "(100)": 0.227, "(010)": 0.119, "(110)": 0.214, "(101)": 0.212, "(011)": 0.204, "(111)": 0.208}}, "LAK": {"rho_lambda_1e-16_ohm_m2": {"xx": 29.1, "xz": 1.87, "yy": 93.0, "zx": 1.87, "zz": 35.2, "mean": 40.7}, "mean_speed_1e5_m_s": 3.66, "ballistic_conductance_1e15_S_m2": {"(001)": 0.196, "(100)": 0.216, "(010)": 0.106, "(110)": 0.205, "(101)": 0.206, "(011)": 0.185, "(111)": 0.202}}, "HSE06": {"rho_lambda_1e-16_ohm_m2": {"xx": 30.2, "xz": -3.09, "yy": 116.0, "zx": -3.09, "zz": 37.8, "mean": 43.7}, "mean_speed_1e5_m_s": 4.54, "ballistic_conductance_1e15_S_m2": {"(001)": 0.18, "(100)": 0.214, "(010)": 0.0898, "(110)": 0.202, "(101)": 0.216, "(011)": 0.17, "(111)": 0.21}}, "r²SCAN with spin–orbit coupling": {"rho_lambda_1e-16_ohm_m2": {"xx": 30.2, "xz": 2.79, "yy": 90.9, "zx": 2.79, "zz": 35.6, "mean": 41.3}, "mean_speed_1e5_m_s": 3.44, "ballistic_conductance_1e15_S_m2": {"(001)": 0.196, "(100)": 0.211, "(010)": 0.107, "(110)": 0.2, "(101)": 0.197, "(011)": 0.185, "(111)": 0.194}}}, "at_0_K": {"Hall_coefficient_1e-10_m3_C": {"r²SCAN": {"equal_mean_free_paths": {"xx": 22.8, "xz": -6.35, "yy": 10.9, "zx": -6.06, "zz": 16.1, "mean": 16.6}, "equal_relaxation_times": {"xx": 19.0, "xz": 0.118, "yy": 8.46, "zx": -0.738, "zz": 14.9, "mean": 14.1}}, "LAK": {"equal_mean_free_paths": {"xx": 22.0, "xz": -7.83, "yy": 6.31, "zx": -6.86, "zz": 8.36, "mean": 12.2}, "equal_relaxation_times": {"xx": 18.6, "xz": -0.614, "yy": 7.6, "zx": -1.65, "zz": 10.9, "mean": 12.4}}, "HSE06": {"equal_mean_free_paths": {"xx": 26.3, "xz": -11.6, "yy": 7.4, "zx": -6.57, "zz": -1.96, "mean": 10.6}, "equal_relaxation_times": {"xx": 24.6, "xz": 1.52, "yy": 7.61, "zx": 1.34, "zz": 11.3, "mean": 14.5}}, "r²SCAN with spin–orbit coupling": {"equal_mean_free_paths": {"xx": 23.8, "xz": -6.99, "yy": 9.97, "zx": -6.53, "zz": 17.7, "mean": 17.2}, "equal_relaxation_times": {"xx": 19.4, "xz": 0.0, "yy": 8.42, "zx": -0.807, "zz": 15.4, "mean": 14.4}}}, "largest_change_of_a_component_with_finer_meshes_and_sheets_in_r²SCAN": {"equal_mean_free_paths": {"1e-10_m3_C": 0.059, "percent_of_the_largest_component": 0.3}, "equal_relaxation_times": {"1e-10_m3_C": 0.039, "percent_of_the_largest_component": 0.2}}}, "copper_calculated_likewise": {"Hall_coefficient_at_295_K_1e-10_m3_C": {"with_the_phonons'_scattering": {"r²SCAN": -0.399, "PBEsol": -0.389, "RPBE": -0.477}, "equal_mean_free_paths": {"r²SCAN": -0.357, "PBEsol": -0.358, "LAK": -0.35, "HSE06": -0.375}, "equal_relaxation_times": {"r²SCAN": -0.452, "PBEsol": -0.453, "LAK": -0.444, "HSE06": -0.472}}, "transverse_magnetoresistance_at_100_T_nm_percent": {"r²SCAN": 0.027, "PBEsol": 0.027, "LAK": 0.027, "HSE06": 0.028}}, "structure_in_r²SCAN": {"conventional_cell": {"lengths_A": [5.6057, 12.2483, 5.6054], "angles_deg": [90.0, 105.61, 90.0]}, "primitive_vectors_A": [[2.8029, -6.1241, 0.0], [2.8029, 6.1241, 0.0], [-1.5081, 0.0, 5.3987]], "fractional_sites": [["Sc", 0.8114, 0.1886, 0.0], ["Sc", 0.1886, 0.8114, 0.0], ["Sc", 0.6897, 0.3103, 0.5], ["Sc", 0.3103, 0.6897, 0.5], ["Sc", 0.2401, 0.2401, 0.7604], ["Sc", 0.7599, 0.7599, 0.2396], ["Rh", 0.2703, 0.2703, 0.2706], ["Rh", 0.7297, 0.7297, 0.7294], ["C", 0.9499, 0.2072, 0.4181], ["C", 0.7928, 0.0501, 0.5819], ["C", 0.0501, 0.7928, 0.5819], ["C", 0.2072, 0.9499, 0.4181], ["C", 0.7108, 0.4524, 0.9215], ["C", 0.5476, 0.2892, 0.0785], ["C", 0.2892, 0.5476, 0.0785], ["C", 0.4524, 0.7108, 0.9215]]}, "notes_on_the_results": {"doubts": ["In r²SCAN its ρλ differs 3.2-fold between directions, so a polycrystal's Hall coefficient can lie far from this mean."]}, "run_times": ["r²SCAN relaxation of the crystal, with a search for lower electronic states, in our DFT code (16 atoms): 319 s on 32 vCPUs (AMD EPYC).", "r²SCAN Fermi sheets at 295 K, with their orbits in a magnetic field, in our DFT code, in which at least one calculation stopped for want of memory: 186 s on 16 vCPUs (AMD EPYC).", "r²SCAN Fermi sheets at 295 K, with their orbits in a magnetic field, in our DFT code (16 atoms): 112 s on 16 vCPUs (Intel Xeon).", "r²SCAN Fermi sheets at 0 K, with their orbits in a magnetic field, in our DFT code, 2 runs (16 atoms): 74 to 270 s each on 16 vCPUs (Intel Xeon).", "PBEsol Fermi sheets at 295 K, with their orbits in a magnetic field, in our DFT code, in which at least one calculation stopped for want of memory: 107 s on 16 vCPUs (AMD EPYC).", "PBEsol Fermi sheets at 295 K, with their orbits in a magnetic field, in our DFT code (16 atoms): 47 s on 16 vCPUs (AMD EPYC 9R45).", "LAK Fermi sheets at 295 K, with their orbits in a magnetic field, in our DFT code, in which at least one calculation stopped for want of memory: 212 s on 16 vCPUs (Intel Xeon).", "LAK Fermi sheets at 295 K, with their orbits in a magnetic field, in our DFT code (16 atoms): 110 s on 16 vCPUs (Intel Xeon).", "LAK Fermi sheets at 0 K, with their orbits in a magnetic field, in our DFT code (16 atoms): 75 s on 16 vCPUs (AMD EPYC).", "HSE06 Fermi sheets at 295 K, with their orbits in a magnetic field, in our DFT code, in which at least one calculation stopped for want of memory: 654 s on 16 vCPUs (AMD EPYC 9755).", "HSE06 Fermi sheets at 295 K, with their orbits in a magnetic field, in our DFT code (16 atoms): 204 s on 16 vCPUs (Intel Xeon).", "HSE06 Fermi sheets at 0 K, with their orbits in a magnetic field, in our DFT code (16 atoms): 637 s on 16 vCPUs (Intel Xeon).", "r²SCAN with spin–orbit coupling Fermi sheets at 295 K, with their orbits in a magnetic field, in our DFT code, in which at least one calculation stopped for want of memory: 1,165 s on 16 vCPUs (Intel Xeon).", "r²SCAN with spin–orbit coupling Fermi sheets at 295 K, with their orbits in a magnetic field, in our DFT code (16 atoms): 268 s on 16 vCPUs (Intel Xeon).", "r²SCAN with spin–orbit coupling Fermi sheets at 0 K, with their orbits in a magnetic field, in our DFT code (16 atoms): 375 s on 16 vCPUs (AMD EPYC 9755).", "r²SCAN Fermi sheets at 295 K, for the sum over their triangles, in our DFT code (16 atoms): 253 s on 16 vCPUs (AMD EPYC).", "PBEsol Fermi sheets at 295 K, for the sum over their triangles, in our DFT code (16 atoms): 81 s on 16 vCPUs (AMD EPYC).", "LAK Fermi sheets at 295 K, for the sum over their triangles, in our DFT code (16 atoms): 128 s on 16 vCPUs (AMD EPYC).", "HSE06 Fermi sheets at 295 K, for the sum over their triangles, in our DFT code, 2 runs (16 atoms): 327 to 1,491 s each on 16 vCPUs (AMD EPYC, Intel Xeon).", "r²SCAN with spin–orbit coupling Fermi sheets at 295 K, for the sum over their triangles, in our DFT code, 2 runs (16 atoms): 713 to 1,112 s each on 16 vCPUs (AMD EPYC, Intel Xeon)."]}